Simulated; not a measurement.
{"formula": "MoNi4Ru", "space_group": "C2/m", "property": "Bader charges", "method": {"name": "r²SCAN, with Bader's analysis of the density", "program": "our DFT code", "known_error": "In our tests on over 100 crystals, our DFT code's and VASP's mean charges of an element differed by 0.01 e in the median, and by about 0.3 e at most, in perchlorates, where our DFT code's match a calculation with all the electrons."}, "notes": ["Sites are numbered by element in the order of the structure's list, and are given only where an element's atoms differ by 0.05 e or more.", "A Bader charge is not an oxidation state: in a salt it's usually smaller, and in an alloy it also counts how the atoms share the space.", "Our own script averages the atoms' charges, and gives any maximum of the density on a bond between two like atoms of a non-metal or metalloid to those atoms.", "Electrons between the atoms, as in an electride, count as an atom's unless the density has a maximum there."], "caution": "The crystal's structure or ground state is in some doubt; see the notes after the results.", "structure": {"cell": {"a": 4.462, "b": 7.572, "c": 4.442, "beta": 109.94}, "sites": [["Mo", "2a", 0, 0, 0], ["Ni", "4g", 0, 0.3331, 0], ["Ni", "4h", 0, 0.1685, 0.5], ["Ru", "2d", 0, 0.5, 0.5]], "relaxed_in": "r²SCAN", "starting_structure": "a calculated one from the Alexandria database"}, "values": {"mean_charges_e": {"Mo": 0.78, "Ni": -0.14, "Ru": -0.22}, "charges_of_unlike_sites_e": {"Ni1": -0.18, "Ni2": -0.1}, "mean_basin_volumes_Å3": {"Mo": 12.8, "Ni": 10.9, "Ru": 14.3}}, "ground_state": {"method": "r²SCAN", "program": "our DFT code", "energy_above_hull_meV_per_atom": 66, "magnetic_order": "ferromagnetic", "kind_of_order_is_decided_in_this_method": false}, "notes_on_the_results": {"notes": ["The remaining notes are on the crystal's structure and ground state.", "The magnetic order is undecided, since the lowest states are too close to rank with confidence. DFT often gives a metal weak moments that the real one lacks, so this one's may not be real.", "The ground state leaves out spin–orbit coupling, which is strong on Ru, and can change or remove the moments, and with them the order and any gap."]}, "run_times": {"this_property": ["Our DFT code, r²SCAN single point with Bader charges (6 atoms, 1,452 k-points, spin-polarised): 57 s on 16 vCPUs (Intel Xeon)."]}}